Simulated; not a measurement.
{"formula": "ScTiSbO6", "space_group": "P-31c", "property": "point defect", "of": {"defect": "Zr on Sc's site"}, "method": {"name": "HSE06 supercell at one k-point, with the atoms held where r²SCAN left them after a search in PBEsol, and corrected for its size", "program": "VASP 6.6.1, with our DFT code for the band gap and the permittivities, and pydefect 0.10.1 for the correction"}, "notes": ["Charges from +1 to −1 were calculated, in a supercell of 72 atoms whose images lie 10.2 Å apart. There, at one mean-value k-point, away from Γ, VASP relaxed eleven defect structures with PBEsol, and then, with r²SCAN, the best at each charge that the defect held. A relaxation stops, often at its first step in the second functional, once it is predicted to gain under 4 meV more in the first or 8 meV in the second, and that gain is counted. One that runs out of steps may have up to 50 meV left. The size correction (after Kumagai and Oba) uses a static permittivity of 27 to 28 by axis.", "Only the nearest neighbours are listed, so longer bonds may be left out.", "In such a compound of Ti, HSE06's gap may be too wide as well as too narrow, and the levels' depths err with it.", "The remaining notes are on the crystal's structure and ground state.", "In a wide-gap oxide of Ti, V, Nb, Ta, Mo or W, the gap in r²SCAN is typically 0 to 15% below the measured edge of absorption, by our tests."], "caution": "Some of these results are doubtful; see the notes after them.", "structure": {"cell": {"a": 5.103, "c": 9.12}, "sites": [["Sc", "2b", 0, 0, 0], ["Ti", "2c", "1/3", "2/3", 0.25], ["Sb", "2d", "2/3", "1/3", 0.25], ["O", "12i", 0.0025, 0.3497, 0.1334]], "relaxed_in": "r²SCAN", "starting_structure": "a calculated one from the Alexandria database"}, "values": {"host_band_gap_eV": 4.44, "stable_charges": null, "transition_levels": [{"charges": "+1/-1", "above_valence_band_eV": null, "below_conduction_band_eV": null}]}, "ground_state": {"method": "r²SCAN", "program": "our DFT code", "energy_above_hull_meV_per_atom": 58, "magnetic_order": "none"}, "notes_on_the_results": {"notes": ["VASP then ran HSE06 on three of the defect's structures and on the perfect cell, with the atoms held. Those are the states that were stable in r²SCAN or might become so, with any other spin that lay lowest in PBEsol but that neither of the two could hold, and the hybrid hasn't tested any other charge. The valence-band top is the perfect cell's highest level, moved by r²SCAN's step from its k-point to the true top, and the gap of 4.4 eV is HSE06's by our DFT code. These values leave out spin–orbit coupling, which hardly changes the ground state's gap.", "As the Fermi level rises through the gap, the defect's charge seems to go from +1 to −1. (+1/−1) isn't settled: at a charge of 0, the study in r²SCAN, with self-interaction taken out, traps its electron, and the hybrid binds it less than that study does, and by under 0.6 eV if at all, on a structure from that study. Whatever that state's energy, the charges +1 and −1 cross 4.07 eV above the valence-band top and 0.37 eV below the conduction-band bottom, so the donor level is at least that deep. The charge of −1 may not be stable at all, since the state at a charge of 0 may lie lower.", "Counting from the valence-band top, the study from r²SCAN's energies, in the same gap, has (+1/0) at 3.94 eV; (0/−1) at 4.06 eV. That study's energy at a charge of 0 isn't plain r²SCAN's, whose self-interaction tends to spread a carrier. The trapped electron's energy is taken from its orbital, as calculated in the same structure without that carrier. Not all of that study's levels are settled.", "At a charge of +1, it has 6 O at 2.13 Å, where Sc had 6 O at 2.15 Å. At a charge of −1, it has 6 O at 2.06 to 2.18 Å, where Sc had 6 O at 2.15 Å.", "With self-interaction taken out, the study in r²SCAN traps an electron 0.49 eV from the conduction-band bottom, at a charge of 0. Methods can differ by half an eV or more on such a carrier, even on one structure.", "Where Zr has a partly filled d or f shell, its levels are less sure, since its structures and spins come from semilocal functionals, and a hybrid too can misplace such a shell. At a charge of −1 the extra electrons spread widely from each of the search's usual starting structures that settled in PBEsol, whose conduction band lies too low. So four distorted starting structures were relaxed again at a k-point where that band lies 0.07 eV higher. The lowest structure that kept those electrons localised was relaxed in r²SCAN at the usual k-point, and kept them there too.", "These further numbers aren't settled. A state at a charge of 0 isn't counted, since a carrier is bound less than in r²SCAN with its self-interaction taken out. If it is counted, then by HSE06's own states, at +1, 0 and −1, the metastable (+1/0) lies 0.29 eV below the conduction-band bottom. The energy of so spread an electron depends on the cell. At its one k-point, the perfect crystal's lowest empty level lies 0.03 eV above the conduction-band bottom, and the electron gains up to 0.16 eV by exchange with itself."], "on_the_method": {"known_error": "Twenty donors' levels were 0.13 eV from measured ones on average, but the eight deeper than 0.1 eV were 0.3 off and the worst 1.2."}}, "run_times": {"this_property": ["Our DFT code, r²SCAN single point (18 atoms, 48 k-points): 11 s on 4 vCPUs (Intel Xeon).", "Our DFT code, HSE06 single point with band energies (18 atoms, 32 k-points, bands at 1 k-point): 31 s on 16 vCPUs (Intel Xeon).", "Our DFT code, r²SCAN single point with band energies (18 atoms, 144 k-points, bands at 4 k-points): 23 s on 4 vCPUs (Intel Xeon).", "Our DFT code, r²SCAN DFPT Γ-point phonons, permittivity and Born charges with their ground state (18 atoms, 48 k-points, further k-points of its own for the field's response): 26 s on 16 vCPUs (AMD EPYC).", "pydefect, finite-size charge corrections, 17 runs: 1 to 3 s each on 4 vCPUs (AMD EPYC), summing to 35 s.", "Its runs, timed or not, include those on the perfect crystal, and the semilocal search for the defect's structures."]}}